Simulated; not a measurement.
{"formula": "KHS3", "space_group": "P2_1", "property": "orbital make-up of the electronic states", "method": {"name": "r²SCAN, with Löwdin's projections of the states", "program": "our DFT code", "known_error": "In our tests on 61 crystals, our DFT code and VASP agreed within 0.05 eV on a centre and 1 point on a share nine times in ten, but another choice of orbitals often changes a share by 10 to 60% of itself, and typically moves a centre by 0.1 eV, or by 0.3 for an early metal's d and 0.7 for a metal's p."}, "notes": ["Our DFT code projects the states on free atoms' orbitals, made orthogonal by Löwdin's method, and our own script averages over energy, so counts and shares are approximate.", "A shell's centre is the mean energy of the middle 80% of its filled states, over all its element's atoms, and its marks are the means around their 10% and 90% points. Its count includes its share of the bonds, so a formally empty shell has one too.", "Energies are from the valence-band top, and states are counted down to −12 eV, or −17 for K 3p and S 3p. A shell may have gaps between its marks, so its centre is a mean and needn't be a level. Weight in a distant band can pull a mark far out, and the centre too.", "The shares of the highest filled and the lowest empty state are means over any states that are degenerate with them. Those within 0.3 eV can differ, since a flatter band nearby can outweigh that state.", "The rest of the states lies in shells that aren't named, such as most elements' outer s, or in no orbital, as between the atoms. Most metals' empty p shells aren't projected on, so their neighbours' counts and shares take in part of that weight.", "The remaining notes are on the crystal's structure and ground state.", "The gap in r²SCAN is typically 20 to 30% too narrow, by our tests."], "structure": {"cell": {"a": 5.098, "b": 7.624, "c": 6.24, "beta": 107.76}, "sites": [["K", "2a", 0.0319, 0, 0.3019], ["H", "2a", 0.2634, 0.089, 0.8735], ["S", "2a", 0.0777, 0.4175, 0.2179], ["S", "2a", 0.3667, 0.6099, 0.3468], ["S", "2a", 0.4826, 0.2092, 0.9036]], "relaxed_in": "r²SCAN", "starting_structure": "a calculated one from the Alexandria database"}, "values": {"filled_shells": {"K 3p": {"electrons_per_atom": 6.0, "centre_eV": -13.69, "lower_mark_eV": -13.9, "upper_mark_eV": -13.5}, "H 1s": {"electrons_per_atom": 0.6, "centre_eV": -6.41, "lower_mark_eV": -10.6, "upper_mark_eV": -2.5}, "S 3p": {"electrons_per_atom": 4.4, "centre_eV": -3.46, "lower_mark_eV": -8.1, "upper_mark_eV": -0.8}}, "shares_within_0.3_eV_of_the_valence_band_top_percent": {"S 3p": 96, "the rest": 4}, "shares_within_0.3_eV_of_the_conduction_band_bottom_percent": {"S 3p": 75, "H 1s": 1, "the rest": 25}, "shares_of_the_highest_filled_state_percent": {"S 3p": 96, "the rest": 4}, "shares_of_the_lowest_empty_state_percent": {"S 3p": 75, "H 1s": 1, "the rest": 25}}, "ground_state": {"method": "r²SCAN", "program": "our DFT code", "energy_above_hull_meV_per_atom": 28, "magnetic_order": "none"}, "notes_on_the_results": {"notes": ["The highest energy at which K 3p holds most of the states is −13.46 eV, with no empty range between that and the next filled states."]}, "run_times": {"this_property": ["Our DFT code, r²SCAN single point with density of states (10 atoms, 100 k-points, 960-point k-mesh for the density of states): 69 s on 16 vCPUs (Intel Xeon)."]}}